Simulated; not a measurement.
{"formula": "Ba2MgAl2Sb4", "space_group": "C2/m", "property": "orbital make-up of the electronic states", "method": {"name": "r²SCAN+rVV10, with Löwdin's projections of the states", "program": "our DFT code", "known_error": "In our tests on 61 crystals, our DFT code and VASP agreed within 0.05 eV on a centre and 1 point on a share nine times in ten, but another choice of orbitals often changes a share by 10 to 60% of itself, and typically moves a centre by 0.1 eV, or by 0.3 for an early metal's d and 0.7 for a metal's p."}, "notes": ["Our DFT code projects the states on free atoms' orbitals, made orthogonal by Löwdin's method, and our own script averages over energy, so counts and shares are approximate.", "A shell's centre is the mean energy of the middle 80% of its filled states, over all its element's atoms, and its marks are the means around their 10% and 90% points. Its count includes its share of the bonds, so a formally empty shell has one too.", "Energies are from the valence-band top, and states are counted down to −17 eV. A shell may have gaps between its marks, so its centre is a mean and needn't be a level. Weight in a distant band can pull a mark far out, and the centre too.", "The shares of the highest filled and the lowest empty state are means over any states that are degenerate with them. Those within 0.3 eV can differ, since a flatter band nearby can outweigh that state.", "The empty d shell of Ba is projected on for the shares, and not for the counts.", "The d shell of Ba is wide enough to take in part of the neighbours' states, so its weight in the filled states can be too high.", "These states are calculated without spin–orbit coupling, which would split Ba 5p and Sb 5p."], "caution": "Some of these results are doubtful; see the notes after them.", "structure": {"cell": {"a": 16.756, "b": 4.332, "c": 8.068, "beta": 109.15}, "sites": [["Ba", "4i", 0.1226, 0, 0.5491], ["Mg", "2a", 0, 0, 0], ["Al", "4i", 0.3309, 0, 0.0207], ["Sb", "4i", 0.2111, 0, 0.1952], ["Sb", "4i", 0.4854, 0, 0.2397]], "relaxed_in": "r²SCAN+rVV10", "starting_structure": "a calculated one from the Alexandria database"}, "values": {"filled_shells": {"Ba 5p": {"electrons_per_atom": 6.0, "centre_eV": -14.29, "lower_mark_eV": -14.5, "upper_mark_eV": -13.9}, "Al 3p": {"electrons_per_atom": 2.0, "centre_eV": null, "lower_mark_eV": null, "upper_mark_eV": -2.0}, "Sb 5s": {"electrons_per_atom": 1.6, "centre_eV": -9.28, "lower_mark_eV": -10.7, "upper_mark_eV": -5.2}, "Sb 5p": {"electrons_per_atom": 4.3, "centre_eV": -2.55, "lower_mark_eV": -5.1, "upper_mark_eV": -0.9}}, "shares_within_0.3_eV_of_the_valence_band_top_percent": {"Sb 5p": 77, "Ba 5d": 14, "Al 3p": 2, "Sb 5s": 1, "the rest": 7}, "shares_within_0.3_eV_of_the_conduction_band_bottom_percent": {"Ba 5d": 23, "Al 3p": 15, "Sb 5p": 15, "Sb 5s": 5, "the rest": 42}, "shares_of_the_highest_filled_state_percent": {"Sb 5p": 83, "Ba 5d": 11, "Al 3p": 1, "the rest": 6}, "shares_of_the_lowest_empty_state_percent": {"Ba 5d": 31, "Al 3p": 22, "Sb 5p": 9, "Sb 5s": 7, "the rest": 31}}, "ground_state": {"method": "r²SCAN+rVV10", "program": "our DFT code", "energy_above_hull_meV_per_atom": 61, "magnetic_order": "none"}, "notes_on_the_results": {"notes": ["Part of Al 3p lies far down, among the s bands, which pull its lower mark down to −10.1 eV, and can pull its centre too, which comes out at −5.00 eV, so neither is given as a value.", "The highest energy at which Ba 5p holds most of the states is −14.07 eV, and the next band begins 2.70 eV above that.", "The rest of the states lies in shells that aren't named, such as most elements' outer s, or in no orbital, as between the atoms. At the conduction-band bottom it is so large that the named shells are a poor description. Most metals' empty p shells aren't projected on, so their neighbours' counts and shares take in part of that weight.", "The remaining notes are on the crystal's structure and ground state.", "In r²SCAN+rVV10, a gap as narrow as this crystal's is often half the real one, or less."]}, "run_times": {"this_property": ["Our DFT code, r²SCAN+rVV10 single point with density of states, 2 runs (9 atoms, 196 k-points, 1,352-point k-mesh for the density of states): 41 to 51 s each on 16 vCPUs (AMD EPYC).", "Of these, the runs added for the analysis of the shells (methods run: r²SCAN+rVV10) used 11 vCPU-minutes.", "Of these, the runs added for the analysis of the band edges (methods run: r²SCAN+rVV10) used 14 vCPU-minutes.", "A calculation may also rest on runs that weren't added for it."]}}